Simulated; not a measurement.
{"formula": "Bi4MnTe7", "space_group": "C2/m", "property": "Bader charges", "method": {"name": "r²SCAN+rVV10, with Bader's analysis of the density", "program": "our DFT code", "known_error": "In our tests on over 100 crystals, our DFT code's and VASP's mean charges of an element differed by 0.01 e in the median, and by about 0.3 e at most, in perchlorates, where our DFT code's match a calculation with all the electrons."}, "notes": ["Sites are numbered by element in the order of the structure's list, and are given only where an element's atoms differ by 0.05 e or more.", "A Bader charge is not an oxidation state: in a salt it's usually smaller, and in an alloy it also counts how the atoms share the space.", "Our own script averages the atoms' charges, and gives any maximum of the density on a bond between two like atoms of a non-metal or metalloid to those atoms.", "The values leave out spin–orbit coupling.", "The remaining notes are on the crystal's structure and ground state.", "A non-collinear magnetic order, of which none was calculated, may be lower.", "The ground state's band edges weren't searched for again with spin–orbit coupling, so its gap with that may be too wide. The ground state's two gaps alone don't show whether spin–orbit coupling has inverted the bands.", "Without spin–orbit coupling, the gap in r²SCAN+rVV10 of a compound of Pb, Bi or Po can be far wider than the real one, as it is in PbTe and Bi₂Te₃.", "With spin–orbit coupling a gap in r²SCAN+rVV10 is usually too narrow, unless the bands are inverted, so it needn't be nearer the real one than the gap without.", "r²SCAN+rVV10 can choose the wrong magnetic order, or give one to a crystal that really has none."], "structure": {"cell": {"a": 14.332, "b": 4.37, "c": 13.321, "beta": 105.26}, "sites": [["Bi", "4i", 0.1246, 0, 0.4314], ["Bi", "4i", 0.323, 0, 0.1575], ["Mn", "2a", 0, 0, 0], ["Te", "2d", 0, 0.5, 0.5], ["Te", "4i", 0.0244, 0, 0.7993], ["Te", "4i", 0.26, 0, 0.6491], ["Te", "4i", 0.3515, 0, 0.9464]], "relaxed_in": "r²SCAN+rVV10", "starting_structure": "a guess, made by putting other elements into another crystal's structure, and relaxing or resizing it with learned potentials"}, "values": {"mean_charges_e": {"Bi": 0.8, "Mn": 1.0, "Te": -0.6}, "charges_of_unlike_sites_e": {"Te1": -0.66, "Te2": -0.58, "Te3": -0.55, "Te4": -0.64}, "mean_basin_volumes_Å3": {"Bi": 27.5, "Mn": 14.6, "Te": 39.7}}, "ground_state": {"method": "r²SCAN+rVV10", "program": "our DFT code", "energy_above_hull_meV_per_atom": 40, "magnetic_order": "antiferromagnetic"}, "run_times": {"this_property": ["Our DFT code, r²SCAN+rVV10 single point with Bader charges (24 atoms, 60 k-points, spin-polarised): 79 s on 16 vCPUs (AMD EPYC)."]}}